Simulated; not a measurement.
{"formula": "Rb2Au2SeS", "space_group": "Amm2", "property": "band gap", "method": {"name": "HSE06, without phonons or spin–orbit coupling, but for the values that name the coupling", "program": "dft", "known_error": "In our tests on 150 semiconductors to which it gave 1 to 4 eV, HSE06 missed the measured gap by 0.3 eV on average, and was up to about 1 eV too narrow in ionic ones."}, "notes": ["HSE06's band edges were sought on its k-mesh, at points where the ground state's bands lie at or near their edges, and where its own levels pointed to a narrower gap. So a place that symmetry doesn't fix is usually taken from those bands, and is only rough.", "The change that spin–orbit coupling makes to the gap is from HSE06 made self-consistent with it.", "In our tests on 16 gaps under 4 eV, HSE06 with the coupling was 0.2 eV narrower than measured on average, and it can be 1 eV narrower in an ionic crystal.", "Coordinates of k are in the reciprocal axes of the conventional cell."], "structure": {"cell": {"a": 6.601, "b": 6.64, "c": 8.231}, "sites": [["Rb", "2a", 0, 0, 0], ["Rb", "2b", 0.5, 0, 0.2557], ["Au", "4c", 0.2567, 0, 0.6341], ["Se", "2a", 0, 0, 0.4219], ["S", "2b", 0.5, 0, 0.8374]], "relaxed_in": "r²SCAN+rVV10", "starting_structure": "a calculated one from the Open Quantum Materials Database"}, "values": {"band_gap_eV": 2.78, "gap_type": "indirect", "valence_top_at": "zone-boundary point k = (0, 0, 1)", "conduction_bottom_at": "near k = (0, 0, 0.14)", "least_direct_gap_eV": 3.07, "least_direct_gap_at": "near k = (0, 0, 0.14)", "band_gap_with_spin_orbit_eV": 2.66, "least_direct_gap_with_spin_orbit_eV": 2.95}, "ground_state": {"method": "r²SCAN+rVV10", "program": "dft", "energy_above_hull_meV_per_atom": 2, "band_gap_eV": 2.2, "band_gap_with_spin_orbit_eV": 2.07, "magnetic_order": "none"}, "run_times": {"this_property": ["HSE06 single point with band energies, 2 runs (6 atoms): 8 s (36 k-points, bands at 1 k-point) and 14 s (64 k-points, bands at 3 k-points) on 16 vCPUs (Intel Xeon).", "HSE06+SOC single point with band energies (6 atoms, 36 k-points, bands at 1 k-point): 45 s on 16 vCPUs (Intel Xeon).", "Together these used 18 vCPU-minutes."]}}